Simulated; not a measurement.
{"formula": "AgAlCr4Se8", "space_group": "F-43m", "property": "phonon spectrum", "method": {"name": "harmonic phonons by finite displacements in r²SCAN", "program": "The DFT code for the forces and phonopy 4.13 for the interpolation, with our own scripts for the force constants and sums", "known_error": "In our tests of r²SCAN on magnetic insulators, mostly with a U, the highest optical frequency at Γ, without any longitudinal shift, was typically 1% from the measured one and at worst 35% (17 crystals), and the entropy, which lacks the spins' part, up to 22% too low (4)."}, "notes": ["The force constants are from frozen waves at 3 distinct wavevectors, on a superlattice that is at least 15 Å across.", "The LO–TO splitting is from Born charges and ε∞ found by perturbation theory with PBEsol+U, on the crystal as relaxed in PBEsol+U, with a U of 2.8 eV on Cr, so the longitudinal modes and the highest frequency are less sure than the rest.", "The optical frequencies at Γ are without the shift of the longitudinal modes.", "The sums over the modes are given whether or not the crystal survives to each temperature, and leave out anharmonicity, thermal expansion and the spins' part.", "An instability between the calculated wavevectors could be missed, as could a weak one to a uniform strain.", "The Debye temperature is that of a Debye spectrum with the same mean frequency, and can lie far from the usual one, which rests on the sound waves.", "The dispersion's lines are in the reciprocal axes of the conventional cell, and run from Γ up to the wave that doubles the primitive cell. A point with * is interpolated, which is least sure for the lowest branches, and can make a real mode imaginary. At ζ = 0 the longitudinal modes have their shift for that direction.", "The remaining notes are on the crystal's structure and ground state.", "r²SCAN can choose the wrong magnetic order, or give one to a crystal that really has none."], "caution": "The crystal's structure or ground state is in some doubt; see the notes after the results.", "structure": {"cell": {"a": 10.638}, "sites": [["Ag", "4a", 0, 0, 0], ["Al", "4c", 0.25, 0.25, 0.25], ["Cr", "16e", 0.6285, 0.6285, 0.6285], ["Se", "16e", 0.3825, 0.3825, 0.3825], ["Se", "16e", 0.8615, 0.8615, 0.8615]], "relaxed_in": "r²SCAN", "starting_structure": "a calculated one, made by putting other elements into a structure from the Materials Project or the Crystallography Open Database and relaxing it with the learned potential PET-OMat"}, "values": {"has_imaginary_modes": false, "highest_frequency_cm-1": 331, "optical_frequencies_at_gamma_cm-1": [79, 79, 79, 92, 92, 92, 120, 120, 120, 134, 134, 134, 143, 143, 145, 145, 163, 163, 163, 199, 199, 199, 206, 230, 236, 236, 241, 241, 241, 260, 260, 260, 283, 283, 283, 297, 321, 321, 321], "highest_longitudinal_frequency_at_gamma_cm-1": 330, "frequencies_at_zone_boundary_cm-1": {"L": [47, 47, 71, 71, 81, 85, 93, 93, 117, 120, 120, 124, 134, 134, 142, 143, 146, 146, 159, 159, 160, 160, 188, 192, 192, 201, 227, 237, 238, 238, 249, 249, 258, 258, 271, 271, 271, 286, 292, 314, 314, 330], "X": [54, 54, 79, 79, 87, 99, 99, 102, 108, 117, 117, 120, 125, 140, 140, 146, 146, 149, 150, 157, 164, 164, 186, 190, 190, 195, 228, 235, 239, 246, 246, 254, 263, 263, 263, 272, 273, 273, 285, 310, 310, 331]}, "dispersion_cm-1": {"(ζ, 0, 0)": {"ζ = 0": [0, 0, 0, 79, 79, 80, 92, 92, 92, 120, 120, 121, 134, 134, 134, 143, 143, 145, 145, 163, 163, 164, 199, 199, 199, 206, 230, 236, 236, 241, 241, 241, 260, 260, 263, 283, 283, 286, 297, 321, 321, 330], "ζ = 1/2*": [38, 38, 65, 77, 77, 84, 96, 96, 99, 116, 117, 117, 130, 142, 145, 145, 145, 147, 152, 159, 161, 161, 193, 194, 194, 202, 228, 235, 240, 241, 243, 243, 261, 261, 266, 279, 279, 281, 291, 316, 316, 330], "ζ = 1": [54, 54, 79, 79, 87, 99, 99, 102, 108, 117, 117, 120, 125, 140, 140, 146, 146, 149, 150, 157, 164, 164, 186, 190, 190, 195, 228, 235, 239, 246, 246, 254, 263, 263, 263, 272, 273, 273, 285, 310, 310, 331]}, "(ζ, ζ, 0)": {"ζ = 0": [0, 0, 0, 79, 79, 80, 92, 92, 92, 120, 120, 121, 134, 134, 134, 143, 143, 145, 145, 163, 163, 164, 199, 199, 199, 206, 230, 236, 236, 241, 241, 241, 260, 260, 263, 283, 283, 286, 297, 321, 321, 330], "ζ = 1/2*": [44, 53, 71, 75, 83, 90, 96, 96, 103, 112, 113, 129, 134, 141, 143, 145, 148, 149, 153, 156, 159, 162, 190, 192, 192, 200, 227, 236, 238, 239, 247, 249, 258, 263, 269, 271, 275, 285, 287, 314, 316, 328], "ζ = 1": [54, 54, 79, 79, 87, 99, 99, 102, 108, 117, 117, 120, 125, 140, 140, 146, 146, 149, 150, 157, 164, 164, 186, 190, 190, 195, 228, 235, 239, 246, 246, 254, 263, 263, 263, 272, 273, 273, 285, 310, 310, 331]}, "(ζ, ζ, ζ)": {"ζ = 0": [0, 0, 0, 79, 79, 80, 92, 92, 92, 120, 120, 121, 134, 134, 134, 143, 143, 145, 145, 163, 163, 164, 199, 199, 199, 206, 230, 236, 236, 241, 241, 241, 260, 260, 263, 283, 283, 286, 297, 321, 321, 330], "ζ = 1/4*": [29, 29, 62, 76, 76, 86, 88, 95, 95, 116, 116, 129, 135, 135, 138, 144, 144, 152, 152, 155, 162, 162, 194, 196, 196, 204, 228, 237, 237, 239, 244, 244, 260, 260, 268, 278, 278, 287, 293, 317, 317, 330], "ζ = 1/2": [47, 47, 71, 71, 81, 85, 93, 93, 117, 120, 120, 124, 134, 134, 142, 143, 146, 146, 159, 159, 160, 160, 188, 192, 192, 201, 227, 237, 238, 238, 249, 249, 258, 258, 271, 271, 271, 286, 292, 314, 314, 330]}}, "density_of_states": {"bin_width_cm-1": 20, "percent_of_modes": [0, 1, 4, 5, 10, 6, 8, 15, 4, 9, 1, 8, 8, 11, 4, 5, 2]}, "mean_frequency_cm-1": 182, "mean_frequency_by_element_cm-1": {"Ag": 99, "Al": 281, "Cr": 222, "Se": 159}, "debye_temperature_of_the_mean_frequency_K": 348, "widest_gap_cm-1": 22, "branch_groups": [{"branches": 22, "range_cm-1": [0, 164], "kinetic_energy_percent": {"Se": 74, "Cr": 12, "Ag": 12}}, {"branches": 4, "range_cm-1": [186, 206], "kinetic_energy_percent": {"Se": 78, "Cr": 14}}, {"branches": 13, "range_cm-1": [227, 297], "kinetic_energy_percent": {"Cr": 65, "Se": 33}}, {"branches": 2, "range_cm-1": [309, 321], "kinetic_energy_percent": {"Al": 80, "Se": 15}}, {"branches": 1, "range_cm-1": [327, 331], "kinetic_energy_percent": {"Al": 71, "Se": 16, "Cr": 13}}], "zero_point_energy_meV_per_atom": 33.8, "vibrational_free_energy_meV_per_atom": {"50 K": 33, "100 K": 30, "200 K": 12, "298 K": -16, "600 K": -145, "1000 K": -376}, "vibrational_entropy_J_per_K_mol_atoms": {"50 K": 3.1, "100 K": 10.3, "200 K": 23.1, "298 K": 32.0, "600 K": 48.7, "1000 K": 61.3}, "isochoric_heat_capacity_J_per_K_mol_atoms": {"50 K": 6.4, "100 K": 14.7, "200 K": 21.3, "298 K": 23.2, "600 K": 24.5, "1000 K": 24.8}, "isochoric_specific_heat_at_298_K_J_per_g_K": 0.333, "mean_on_site_force_constant_N_per_m": {"Ag": 77, "Al": 135, "Cr": 166, "Se": 136}, "rms_displacement_along_one_axis_at_298_K_Å": {"Ag": 0.111, "Al": 0.088, "Cr": 0.085, "Se": 0.087}, "rms_displacement_along_one_axis_at_0_K_Å": {"Ag": 0.044, "Al": 0.051, "Cr": 0.043, "Se": 0.04}}, "ground_state": {"method": "r²SCAN", "program": "dft", "energy_above_hull_meV_per_atom": 0, "magnetic_order": "ferromagnetic"}, "notes_on_the_results": {"notes": ["The zone's boundary is listed only where a wave doubles the cell. The softest mode there has 57% of its kinetic energy on Se, 23% on Ag and 20% on Cr, and moves the atoms mostly across the wavevector. Ag moves furthest.", "The forces are those of its calculated ferromagnetic order at 0 K.", "The remaining notes are on the crystal's structure and ground state.", "Without a U, the gap in r²SCAN of a compound with moments on an open d shell can be several times too narrow."]}, "run_times": {"this_property": ["r²SCAN single point (14 atoms, 6×6×6 k-mesh, spin-polarised): 56 s on 4 vCPUs (AMD EPYC).", "r²SCAN single point, 24 runs (spin-polarised): from 62 s (14 atoms, 6×6×6 k-mesh) to 4.3 min (28 atoms, 108 k-points) on 16 vCPUs (AMD EPYC), summing to 58 min.", "PBEsol+U single point, 9 runs (14 atoms, spin-polarised): from 7 s (16 k-points, light settings) to 38 s (5×5×5 k-mesh) on 4 vCPUs, summing to 3.5 min.", "PBEsol+U relaxation (14 atoms, 4×4×4 k-mesh, spin-polarised, 5 steps): 24 s on 4 vCPUs (AMD EPYC).", "PBEsol+U search for the lowest filling of the orbitals (14 atoms, 2×2×2 k-mesh, spin-polarised, light settings): 16 s on 4 vCPUs (Intel Xeon).", "PBEsol+U single point with band energies, 3 runs (14 atoms, 5×5×5 k-mesh, spin-polarised): from 21 s (bands at 6 k-points) to 47 s (bands at 33 k-points) on 4 vCPUs (Intel Xeon), summing to 98 s.", "PBEsol+U DFPT permittivity and Born charges with their ground state (14 atoms, 5×5×5 k-mesh, further k-points of its own for the field's response, spin-polarised): 55 s on 16 vCPUs (AMD EPYC).", "phonopy, phonon spectrum and thermal properties from given force constants (14 atoms): 3 s on 4 vCPUs (AMD EPYC).", "phonopy, phonon density of states from given force constants (14 atoms): 2 s on 4 vCPUs (AMD EPYC).", "phonopy, phonon dispersion from given force constants (14 atoms): 2 s on 4 vCPUs (AMD EPYC).", "Together these used 16 vCPU-hours."]}}